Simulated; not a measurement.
{"formula": "YHfNi2As2", "space_group": "P6_3/mmc", "property": "electric field gradients and quadrupole couplings", "method": {"name": "r²SCAN", "program": "our DFT code", "known_error": "In our tests on 74 crystals, 83 quadrupole couplings of various elements lay typically 10% from the measured ones, and within 25% four times in five, though small ones can be far off."}, "notes": ["The gradients are for atoms at rest. Vzz is the tensor's principal value of largest size. A coupling is the size of eQVzz/h, for the isotope's tabulated quadrupole moment Q (Stone, IAEA, INDC(NDS)-0833, 2021).", "Spin–orbit coupling is left out, which can move the gradients at and beside Hf. In our tests it moved some heavy elements' by next to nothing, and Bi's in Bi₂Se₃ by over half.", "The gradient at Ni is less sure than the known error says. In our repeats of gradients over 0.3 × 10²¹ V/m² that passed our other checks, our DFT code's and VASP's sizes differed by over a quarter at 17 of 48 sites of Ni and 12 of 44 of Ir, against 4% of all others."], "caution": "Some of these results are doubtful; see the notes after them.", "values": {"sites": {"Y": {"Vzz_1e21_V_per_m2": 0.62, "asymmetry": 0.0}, "Hf": {"Vzz_1e21_V_per_m2": 11.4, "asymmetry": 0.0, "isotope": "177Hf", "quadrupole_coupling_size_MHz": 925, "highest_NQR_line_MHz": 198}, "Ni": {"Vzz_1e21_V_per_m2": -0.59, "asymmetry": 0.0, "isotope": "61Ni", "quadrupole_coupling_size_MHz": 2.31, "highest_NQR_line_MHz": 1.15}, "As": {"Vzz_1e21_V_per_m2": -1.43, "asymmetry": 0.0, "Vzz_axis": "along c", "isotope": "75As", "quadrupole_coupling_size_MHz": 10.7, "highest_NQR_line_MHz": 5.36}}}, "structure": {"cell": {"a": 3.959, "c": 14.895}, "sites": [["Y", "2a", 0, 0, 0], ["Hf", "2b", 0, 0, 0.25], ["Ni", "4f", "1/3", "2/3", 0.1587], ["As", "4f", "1/3", "2/3", 0.6229]], "relaxed_in": "r²SCAN", "starting_structure": "a calculated one from the Open Quantum Materials Database"}, "ground_state": {"method": "r²SCAN", "program": "our DFT code", "energy_above_hull_meV_per_atom": 0, "magnetic_order": "none"}, "notes_on_the_results": {"notes": ["By Löwdin's projections, As's p orbital along the axis of Vzz holds 1.35 electrons, and the two across it 1.32 each on average. These counts move charge from anions to cations, so they compare only between sites with like neighbours, and to about 0.03 electron. In our tests an imbalance of under 0.2 electron followed the gradient poorly.", "At Y, Hf and Ni, a coarser mesh of k-points may change the gradient by up to a quarter, or by 0.04 × 10²¹ V/m² where it is small."]}, "run_times": {"this_property": ["Our DFT code, r²SCAN single point with electric field gradients (12 atoms, 1,280 k-points): 17 s on 16 vCPUs (AMD EPYC).", "Our DFT code, r²SCAN single point with electric field gradients (12 atoms, 588 k-points): 31 s on 4 vCPUs (AMD EPYC).", "Our DFT code, r²SCAN single point (12 atoms, 588 k-points): 46 s on 4 vCPUs (AMD EPYC).", "Together these used 9.7 vCPU-minutes."]}}